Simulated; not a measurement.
{"formula": "Sn3F8", "space_group": "P2_1/c", "property": "Seebeck coefficient against doping and temperature", "of": {"carriers": "holes"}, "method": {"name": "Boltzmann equation at a constant relaxation time, on HSE06's bands with spin–orbit coupling, as our own script fitted them to its levels and r²SCAN's", "program": "The DFT code and BoltzTraP2 26.3.1", "known_error": "In our only tests with gaps over 1 eV in r²SCAN, on three oxides and TiCoSb, whose gaps reach 2.2 eV, it fell short of all 14 measured coefficients, typically by a third. Our checks add no k-points between the lines that a note describes, so a value can occasionally be off by several times what they show, above all where many bands cross near an edge, as in a supercell."}, "notes": ["Each mass is that of one parabolic band with as many holes and the same conductivity or Seebeck coefficient.", "The values without an axis are for grains of all orientations side by side. In so low a symmetry the axes are the conductivity's principal ones, which are found anew at each doping and temperature.", "While one sign of carrier conducts, the coefficient depends on how the relaxation time changes with energy, and not on its length. The second set of values has scattering in proportion to the density of states, which in doped crystals missed measurements by more, nearly always falling short, and sometimes had the wrong sign.", "Doping only moves the Fermi level in the static crystal's bands, which is crude at 10²¹ per cm³. Phonon drag and polarons are left out, and whether the crystal can be so doped or so heated isn't calculated.", "The remaining notes are on the crystal's structure and ground state.", "The gap of a halide in r²SCAN+rVV10 is typically 25 to 35% too narrow, by our tests."], "caution": "Some of these results are doubtful; see the notes after them.", "structure": {"cell": {"a": 5.044, "b": 5.278, "c": 13.371, "beta": 112.07}, "sites": [["Sn", "2a", 0, 0, 0], ["Sn", "4e", 0.3165, 0.0501, 0.3326], ["F", "4e", 0.086, 0.1115, 0.753], ["F", "4e", 0.1114, 0.1813, 0.4458], ["F", "4e", 0.2696, 0.6917, 0.4551], ["F", "4e", 0.3052, 0.0408, 0.1441]], "relaxed_in": "r²SCAN+rVV10", "starting_structure": "a calculated one from the Materials Project"}, "values": {"net_doping_per_cm3": [1e+18, 1e+19, 1e+20, 1e+21], "seebeck_coefficient_microvolt_per_K": {"300 K": [687, 489, 292, 109], "600 K": [755, 557, 359, 164], "900 K": [789, 591, 393, 195]}, "seebeck_coefficient_with_scattering_by_density_of_states_microvolt_per_K": {"300 K": [645, 447, 254, 86], "600 K": [727, 528, 331, 142], "900 K": [775, 577, 379, 188]}, "seebeck_coefficient_by_axis_microvolt_per_K": {"best conducting": {"300 K": [681, 483, 286, 99], "600 K": [735, 537, 338, 138], "900 K": [757, 558, 360, 233]}, "second": {"300 K": [706, 508, 312, 131], "600 K": [788, 590, 392, 200], "900 K": [827, 628, 430, 156]}, "third": {"300 K": [663, 465, 269, 89], "600 K": [737, 538, 341, 150], "900 K": [776, 578, 380, 184]}}, "conductivity_over_relaxation_time_1e18_per_ohm_m_s": {"300 K": [0.009, 0.09, 0.88, 7.7], "600 K": [0.0071, 0.071, 0.7, 6.4], "900 K": [0.0059, 0.059, 0.58, 5.4]}, "conductivity_over_relaxation_time_by_axis_1e18_per_ohm_m_s": {"best conducting": {"300 K": [0.016, 0.16, 1.6, 13], "600 K": [0.011, 0.11, 1.1, 9.7], "900 K": [0.0084, 0.083, 0.82, 7.8]}, "second": {"300 K": [0.0082, 0.082, 0.82, 8.1], "600 K": [0.008, 0.08, 0.8, 8.0], "900 K": [0.0078, 0.078, 0.78, 7.1]}, "third": {"300 K": [0.0028, 0.027, 0.26, 1.9], "600 K": [0.0018, 0.018, 0.18, 1.5], "900 K": [0.0014, 0.014, 0.14, 1.2]}}, "fermi_level_below_the_valence_band_top_eV": {"300 K": [-0.15, -0.09, -0.02, 0.06], "600 K": [-0.35, -0.23, -0.11, 0.03], "900 K": [-0.57, -0.39, -0.21, -0.01]}, "conductivity_mass_in_electron_masses": {"300 K": [3.1, 3.1, 3.2, 3.7], "600 K": [4.0, 4.0, 4.0, 4.4], "900 K": [4.8, 4.8, 4.8, 5.2]}, "seebeck_mass_in_electron_masses": {"300 K": [4.5, 4.5, 4.4, 4.0], "600 K": [3.8, 3.8, 3.8, 3.5], "900 K": [3.3, 3.3, 3.3, 3.1]}, "highest_power_factor_over_relaxation_time_1e10_W_per_m_K2_s": {"300 K": 11, "600 K": 17, "900 K": 21}, "doping_at_that_power_factor_per_cm3": {"300 K": 5e+20, "600 K": 8e+20, "900 K": 1e+21}, "seebeck_coefficient_at_that_power_factor_microvolt_per_K": {"300 K": 167, "600 K": 180, "900 K": 195}, "gap_of_these_bands_eV": 4.49}, "ground_state": {"method": "r²SCAN+rVV10", "program": "dft", "energy_above_hull_meV_per_atom": 0, "magnetic_order": "none"}, "notes_on_the_results": {"notes": ["The bands are r²SCAN's, corrected by a fit to HSE06's own levels at 38 k-points. Near the edges the fit misses a point that is left out of it by about 1 meV, on average.", "The bands have a gap of 4.49 eV, against a gap of 3.79 eV in r²SCAN with spin–orbit coupling.", "The sums count the calculated bands' states within 1.2 eV of the band edges, with BoltzTraP2's limit on the Fermi function's argument (fd._FD_XMAX) set to 60. For the second set, our script finds the mean squared velocity at each energy in bins of 0.005 meV, on up to eight randomly shifted k-meshes.", "BoltzTraP2 interpolated the bands from 2,590 k-points that symmetry leaves distinct, and misses further points near the edges by about 1 meV. The crystal's lattice planes lie up to 12.4 Å apart, so each k-point near a band edge was put on a line of 16 across the zone, at right angles to those planes. As a check, the sums were repeated with lines of half as many, and with a Fourier series that is smoother from one line to the next, each time with other random shifts. That changes the given tables of Seebeck coefficients and conductivities by 2% or less, with a coefficient's size taken as at least 86 μV/K and at most 500.", "The highest power factor is sought among the dopings of 10¹⁷ to 10²¹ per cm³ that give the coefficient the carriers' own sign, and leave the Fermi level within 0.5 eV of the gap. At 900 K it is still rising at one of those limits."]}, "run_times": {"this_property": ["r²SCAN single point (22 atoms, 32 k-points): 10 s on 4 vCPUs (AMD EPYC).", "r²SCAN single point (22 atoms, 120 k-points): 9 s on 16 vCPUs (AMD EPYC).", "r²SCAN single point with band energies, 2 runs (22 atoms, 32 k-points): 7 s (bands at 31 k-points) and 12 s (bands at 90 k-points) on 16 vCPUs (AMD EPYC).", "r²SCAN+SOC single point with band energies, 8 runs (22 atoms, 32 k-points): from 16 s (bands at 5 k-points) to 53 s (bands at 66 k-points) on 16 vCPUs (AMD EPYC), summing to 4.3 min.", "Gaussian-process model of a hybrid's correction to the bands, 3 runs: 2 s each on 4 vCPUs (AMD EPYC), summing to 6 s.", "HSE06+SOC single point with band energies, 5 runs (22 atoms, 18 k-points, bands at 6 k-points, light settings): 76 s to 1.7 min each on 32 vCPUs (AMD EPYC), summing to 6.9 min.", "r²SCAN+SOC single point with band energies, 29 runs (22 atoms, 32 k-points): from 37 s to 5.0 min (both of those: bands at 80 k-points) on 16 vCPUs (Intel Xeon), summing to 57 min.", "BoltzTraP2, band interpolation and Boltzmann transport, 3 runs (22 atoms, 6 bands): from 21 s (1,302 irreducible k-points) to 61 s (2,590 irreducible k-points) on 4 vCPUs (AMD EPYC), summing to 2.3 min.", "Together these used 20 vCPU-hours."]}}